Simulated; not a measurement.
{"formula": "Sr8Co4Fe4O23", "space_group": "Imm2", "property": "magnetic moments under pressure", "method": {"name": "r²SCAN+U (U = 2.3 eV on Co and 2.5 eV on Fe), from cells of slightly less and more volume with the shape and atoms relaxed, at 0 K", "program": "dft", "known_error": "In our tests of r²SCAN on three strongly magnetic metals, the net moment's fall with pressure was within 12% of the measured one in two of them, but three times too small in YFe₂, and in 29 crystals whose d ln m/d ln V was 1 or more, another meta-GGA found no magnetic order in half, and typically differed by a factor of two in the rest."}, "notes": ["The remaining notes are on the crystal's structure and ground state.", "r²SCAN+U can choose the wrong magnetic order, or give one to a crystal that really has none.", "With a U, an order of the d orbitals can distort a crystal far more than it really does."], "caution": "Some of these results are doubtful; see the notes after them.", "structure": {"cell": {"a": 10.91, "b": 10.912, "c": 7.645}, "sites": [["Sr", "4c", 0.2405, 0, 0], ["Sr", "4c", 0.2493, 0, 0.4998], ["Sr", "4d", 0, 0.2408, 0.5001], ["Sr", "4d", 0, 0.2495, 0.0014], ["Co", "2a", 0, 0, 0.2504], ["Co", "2a", 0, 0, 0.7504], ["Co", "2b", 0, 0.5, 0.2487], ["Co", "2b", 0, 0.5, 0.7541], ["Fe", "8e", 0.2495, 0.2511, 0.2507], ["O", "2a", 0, 0, 0.011], ["O", "2a", 0, 0, 0.4896], ["O", "2b", 0, 0.5, 0.9998], ["O", "8e", 0.1183, 0.3833, 0.7185], ["O", "8e", 0.1191, 0.3801, 0.2772], ["O", "8e", 0.1257, 0.1262, 0.7502], ["O", "8e", 0.1281, 0.1277, 0.2502], ["O", "8e", 0.2384, 0.2616, 0]], "relaxed_in": "r²SCAN+U (U = 2.3 eV on Co and 2.5 eV on Fe)", "starting_structure": "a calculated one from the Materials Project"}, "values": {"log_moment_slope_with_log_volume": null, "hydrostatic_bulk_modulus_GPa": 127}, "ground_state": {"method": "r²SCAN+U", "program": "dft", "energy_above_hull_meV_per_atom": 40, "magnetic_order": "ferrimagnetic", "kind_of_order_is_decided_in_this_method": false}, "notes_on_the_results": {"notes": ["With 2% less and more volume (steps of 0.02 in ln V), and the shape and atoms relaxed, in the same magnetic order, the pressure changes by +3.02 and −2.05 GPa, which is a bulk modulus of 127 GPa. Each 1% of volume changes a by 0.31%, b by 0.35% and c by 0.34%.", "The integral of the spin density's size, which is 0.74 μB per atom, changes by −0.93% when squeezed and by +3.22% when stretched. Those make no single slope, as where the spin state changes. The squeezed side alone gives a d ln m/d ln V of 0.47 and the stretched side 1.61, and neither counts as a result.", "Its elastic constants didn't settle whether the structure is mechanically stable, and these results are for it with its symmetry kept.", "The remaining notes are on the crystal's structure and ground state.", "The crystal's structure is within 0.1 Å of space group I-4m2.", "The crystal's relaxation began in space group I4/mmm with 39 atoms in the primitive cell, and didn't keep that symmetry.", "The crystal comes out as a metal with its U, which suits insulators: a U favours moments, and an order of charges or orbitals that would open a gap can be missed."]}, "run_times": {"this_property": ["r²SCAN+U relaxation in a fixed cell, 9 runs (39 atoms, 224 k-points, spin-polarised): from 8.6 min (3 steps) to 71 min (18 steps) on 16 vCPUs, summing to 4.3 h."]}}